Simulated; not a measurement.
{"formula": "Ta3Mo7", "space_group": "C2/m", "property": "orbital make-up of the electronic states", "method": {"name": "r²SCAN, with Löwdin's projections of the states", "program": "our DFT code", "known_error": "In our tests on 61 crystals, our DFT code and VASP agreed within 0.05 eV on a centre and 1 point on a share nine times in ten, but another choice of orbitals often changes a share by 10 to 60% of itself, and typically moves a centre by 0.1 eV, or by 0.3 for an early metal's d and 0.7 for a metal's p."}, "notes": ["Our DFT code projects the states on free atoms' orbitals, made orthogonal by Löwdin's method, and our own script averages over energy, so counts and shares are approximate.", "A shell's centre is the mean energy of the middle 80% of its filled states, over all its element's atoms, and its marks are the means around their 10% and 90% points. Its count includes its share of the bonds, so a formally empty shell has one too.", "Energies are from the Fermi level, and states are counted down to −17 eV. A shell may have gaps between its marks, so its centre is a mean and needn't be a level. Weight in a distant band can pull a mark far out, and the centre too.", "Densities of states are of both spins, and are converged to about 5%, except beside narrow peaks and in dips. Those at the Fermi level are averaged over about 0.1 eV, so beside a steep edge they take in its tail.", "The rest of the states lies in shells that aren't named, such as most elements' outer s, or in no orbital, as between the atoms. Most metals' empty p shells aren't projected on, so their neighbours' counts and shares take in part of that weight.", "These states are calculated without spin–orbit coupling, which would split Ta 5d."], "values": {"filled_shells": {"Ta 5d": {"electrons_per_atom": 3.9, "centre_eV": -2.38, "lower_mark_eV": -4.3, "upper_mark_eV": -0.8}, "Mo 4d": {"electrons_per_atom": 5.2, "centre_eV": -2.45, "lower_mark_eV": -4.3, "upper_mark_eV": -0.8}}, "states_at_the_fermi_level_per_eV_per_atom": 0.46, "mean_states_per_eV_per_atom_in_ranges_from_the_fermi_level": {"−1.5 to 0 eV": 1.06, "−0.3 to 0 eV": 0.48, "0 to 0.3 eV": 0.45, "0 to 1.5 eV": 0.59}, "shares_at_the_fermi_level_percent": {"Mo 4d": 61, "Ta 5d": 19, "the rest": 20}, "states_at_the_fermi_level_per_eV_per_atom_of_its_element": {"Ta 5d": 0.29, "Mo 4d": 0.41}}, "structure": {"cell": {"a": 13.54, "b": 4.513, "c": 5.523, "beta": 105.79}, "sites": [["Ta", "2a", 0, 0, 0], ["Ta", "4i", 0.1993, 0, 0.8023], ["Mo", "2c", 0, 0, 0.5], ["Mo", "4i", 0.1998, 0, 0.3035], ["Mo", "4i", 0.3994, 0, 0.6006], ["Mo", "4i", 0.4014, 0, 0.1027]], "relaxed_in": "r²SCAN", "starting_structure": "a calculated one from the Alexandria database"}, "ground_state": {"method": "r²SCAN", "program": "our DFT code", "energy_above_hull_meV_per_atom": 21, "magnetic_order": "none"}, "notes_on_the_results": {"notes": ["Within 1.5 eV of the Fermi level the density of states, per eV and atom and averaged over about 0.1 eV, is highest (1.71) at −1.25 eV. It stays above half of that from −2.88 to −0.63 eV, which reaches beyond those 1.5 eV. Within 1.5 eV of the Fermi level it is lowest (0.37) at +0.75 eV.", "The remaining notes are on the crystal's structure and ground state.", "Another structure of this formula, one from our own calculations in space group Amm2, lies 19 meV per atom below the crystal."]}, "run_times": {"this_property": ["Our DFT code, r²SCAN single point with density of states (10 atoms, 448 k-points, 3,328-point k-mesh for the density of states): 58 s on 16 vCPUs (AMD EPYC)."]}}